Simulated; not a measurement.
{"formula": "La6AgIn5", "space_group": "Cmmm", "property": "electric field gradients and quadrupole couplings", "method": {"name": "r²SCAN", "program": "dft", "known_error": "In our tests on 74 crystals, 83 quadrupole couplings of various elements lay typically 10% from the measured ones, and within 25% four times in five, though small ones can be far off."}, "notes": ["The gradients are for atoms at rest. Vzz is the tensor's principal value of largest size. A coupling is the size of eQVzz/h, for the isotope's tabulated quadrupole moment Q (Stone, IAEA, INDC(NDS)-0833, 2021). A site's number counts its element's sites in the structure's order.", "Spin–orbit coupling is left out, which can move the gradients at and beside In. In our tests it moved some heavy elements' by next to nothing, and Bi's in Bi₂Se₃ by over half."], "caution": "Some of these results are doubtful; see the notes after them.", "structure": {"cell": {"a": 5.574, "b": 16.731, "c": 7.902}, "sites": [["La", "4k", 0, 0, 0.2452], ["La", "8n", 0, 0.3359, 0.2468], ["Ag", "2b", 0.5, 0, 0], ["In", "2c", 0.5, 0, 0.5], ["In", "4i", 0, 0.1649, 0], ["In", "4j", 0, 0.1674, 0.5]], "relaxed_in": "r²SCAN", "starting_structure": "a calculated one from the Alexandria database"}, "values": {"sites": {"La1": {"Vzz_1e21_V_per_m2": -0.8, "asymmetry": 0.32, "isotope": "139La", "quadrupole_coupling_size_MHz": 3.97, "highest_NQR_line_MHz": 0.843}, "La2": {"Vzz_1e21_V_per_m2": 1.01, "asymmetry": 0.81, "isotope": "139La", "quadrupole_coupling_size_MHz": 5.05, "highest_NQR_line_MHz": 1.01}, "Ag": {"Vzz_1e21_V_per_m2": 0.53, "asymmetry": 0.44}, "In1": {"Vzz_1e21_V_per_m2": -7.31, "asymmetry": 0.29, "Vzz_axis": "along c", "isotope": "115In", "quadrupole_coupling_size_MHz": 137, "highest_NQR_line_MHz": 22.6}, "In2": {"Vzz_1e21_V_per_m2": 4.0, "asymmetry": 0.63, "Vzz_axis": "along c", "isotope": "115In", "quadrupole_coupling_size_MHz": 74.6, "highest_NQR_line_MHz": 12.0}, "In3": {"Vzz_1e21_V_per_m2": -1.47, "asymmetry": 0.5, "Vzz_axis": "along c", "isotope": "115In", "quadrupole_coupling_size_MHz": 27.4, "highest_NQR_line_MHz": 4.47}}}, "ground_state": {"method": "r²SCAN", "program": "dft", "energy_above_hull_meV_per_atom": 28, "magnetic_order": "none"}, "notes_on_the_results": {"notes": ["By Löwdin's projections, In1's p orbital along the axis of Vzz holds 0.88 electrons, and the two across it 0.71 each on average; In2's p orbital along the axis of Vzz holds 0.71 electrons, and the two across it 0.80 each on average; In3's p orbital along the axis of Vzz holds 0.74 electrons, and the two across it 0.72 each on average. These counts move charge from anions to cations, so they compare only between sites with like neighbours, and to about 0.03 electron. In our tests an imbalance of under 0.2 electron followed the gradient poorly.", "At La1, La2 and Ag, a coarser mesh of k-points may change the gradient by up to a quarter, or by 0.04 × 10²¹ V/m² where it is small.", "Where the asymmetry is near 1, Vzz's sign and axis say little."]}, "run_times": {"this_property": ["r²SCAN single point with electric field gradients, 2 runs (12 atoms): 12 s (300 k-points) and 18 s (540 k-points) on 16 vCPUs (AMD EPYC).", "r²SCAN single point (12 atoms, 300 k-points): 24 s on 16 vCPUs (AMD EPYC).", "Together these used 14 vCPU-minutes."]}}